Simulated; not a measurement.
{"formula": "LiScIn4S8", "space_group": "R3m", "property": "electric field gradients and quadrupole couplings", "method": {"name": "r²SCAN", "program": "dft", "known_error": "In our tests on 74 crystals, 83 quadrupole couplings of various elements lay typically 10% from the measured ones, and within 25% four times in five, though small ones can be far off."}, "notes": ["The gradients are for atoms at rest. Vzz is the tensor's principal value of largest size. A coupling is the size of eQVzz/h, for the isotope's tabulated quadrupole moment Q (Stone, IAEA, INDC(NDS)-0833, 2021). A site's number counts its element's sites in the structure's order.", "Spin–orbit coupling is left out, which can move the gradients at and beside In. In our tests it moved some heavy elements' by next to nothing, and Bi's in Bi₂Se₃ by over half.", "The remaining notes are on the crystal's structure and ground state.", "The gap in r²SCAN is typically 20 to 30% too narrow, by our tests."], "values": {"sites": {"Li": {"Vzz_1e21_V_per_m2": 0.0}, "Sc": {"Vzz_1e21_V_per_m2": 0.35, "asymmetry": 0.0, "isotope": "45Sc", "quadrupole_coupling_size_MHz": 1.84, "highest_NQR_line_MHz": 0.394}, "In1": {"Vzz_1e21_V_per_m2": 2.44, "asymmetry": 0.0, "Vzz_axis": "along c (towards a neighbouring S)", "isotope": "115In", "quadrupole_coupling_size_MHz": 45.5, "highest_NQR_line_MHz": 7.58}, "In2": {"Vzz_1e21_V_per_m2": 0.96, "asymmetry": 0.55, "Vzz_axis": "at 86° to its shortest bond (to S)", "isotope": "115In", "quadrupole_coupling_size_MHz": 17.9, "highest_NQR_line_MHz": 2.91}, "S1": {"Vzz_1e21_V_per_m2": -3.17, "asymmetry": 0.0, "isotope": "33S", "quadrupole_coupling_size_MHz": 5.32, "highest_NQR_line_MHz": 2.66}, "S2": {"Vzz_1e21_V_per_m2": 6.87, "asymmetry": 0.0, "isotope": "33S", "quadrupole_coupling_size_MHz": 11.5, "highest_NQR_line_MHz": 5.77}, "S3": {"Vzz_1e21_V_per_m2": 8.74, "asymmetry": 0.45, "isotope": "33S", "quadrupole_coupling_size_MHz": 14.7, "highest_NQR_line_MHz": 7.58}, "S4": {"Vzz_1e21_V_per_m2": -5.04, "asymmetry": 0.6, "isotope": "33S", "quadrupole_coupling_size_MHz": 8.46, "highest_NQR_line_MHz": 4.48}}}, "structure": {"cell": {"a": 7.642, "c": 18.596}, "sites": [["Li", "3a", 0, 0, 0], ["Sc", "3a", 0, 0, 0.3671], ["In", "3a", 0, 0, 0.7525], ["In", "9b", 0.1587, 0.8413, 0.2116], ["S", "3a", 0, 0, 0.1318], ["S", "3a", 0, 0, 0.6167], ["S", "9b", 0.1537, 0.8463, 0.4604], ["S", "9b", 0.1738, 0.8262, 0.9588]], "relaxed_in": "r²SCAN", "starting_structure": "a calculated one from the Alexandria database"}, "ground_state": {"method": "r²SCAN", "program": "dft", "energy_above_hull_meV_per_atom": 12, "magnetic_order": "none"}, "notes_on_the_results": {"notes": ["By Löwdin's projections, In1's p orbital along the axis of Vzz holds 0.47 electrons, and the two across it 0.48 each on average; In2's p orbital along the axis of Vzz holds 0.52 electrons, and the two across it 0.51 each on average. These counts move charge from anions to cations, so they compare only between sites with like neighbours, and to about 0.03 electron. In our tests an imbalance of under 0.2 electron followed the gradient poorly.", "At Li, Vzz is under 0.005 in size, and is counted as zero."]}, "run_times": {"this_property": ["r²SCAN single point with electric field gradients (14 atoms, 5×5×5 k-mesh): 26 s on 4 vCPUs (Intel Xeon).", "r²SCAN single point (14 atoms, 5×5×5 k-mesh): 38 s on 4 vCPUs (Intel Xeon).", "Together these used 4.3 vCPU-minutes."]}}